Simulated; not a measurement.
{"formula": "Zn2MnSbO6", "space_group": "P1", "property": "altermagnetism and spin splitting", "method": {"name": "r²SCAN+U (U = 1.7 eV on Mn)", "program": "dft", "known_error": "Its classing of a given order agreed with a second analysis for all 137 antiferromagnets in our tests, so it is as sure as the calculated order and structure."}, "notes": ["The values leave out spin–orbit coupling.", "The remaining notes are on the crystal's structure and ground state.", "In our tests on oxides, the gap in r²SCAN with a U missed measured ones by 0.5 eV on average, and was about as often too wide as too narrow.", "r²SCAN+U can choose the wrong magnetic order, or give one to a crystal that really has none."], "structure": {"cell": {"a": 5.074, "b": 5.203, "c": 5.343, "alpha": 63.14, "beta": 89.91, "gamma": 62.11}, "sites": [["Zn", "1a", 0, 0, 0], ["Zn", "1a", 0.4829, 0.0186, 0.4925], ["Mn", "1a", 0.267, 0.4602, 0.8409], ["Sb", "1a", 0.7694, 0.4551, 0.3479], ["O", "1a", 0.046, 0.2935, 0.1195], ["O", "1a", 0.1568, 0.2933, 0.6281], ["O", "1a", 0.3894, 0.5625, 0.1153], ["O", "1a", 0.5261, 0.5789, 0.6158], ["O", "1a", 0.6765, 0.9191, 0.1515], ["O", "1a", 0.8644, 0.9902, 0.6202]], "relaxed_in": "r²SCAN+U (U = 1.7 eV on Mn)", "starting_structure": "a calculated one from the Alexandria database"}, "values": {"is_altermagnet": false, "largest_spin_moment_within_a_sphere_μB": 3.35}, "ground_state": {"method": "r²SCAN+U", "program": "dft", "energy_above_hull_meV_per_atom": 41, "magnetic_order": "antiferromagnetic"}, "notes_on_the_results": {"notes": ["In the calculated order, spins are parallel out to 5.07 Å, and opposed in all of the Mn–Mn pairs at 5.20 Å and in all at 5.30 Å. The real crystal's pattern can be another.", "It isn't an altermagnet, since a translation takes one spin's atoms to the other's, which makes the two spins' bands the same at every k-point. None of the orders that were searched is one."]}}